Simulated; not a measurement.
{"material": "amorphous Hf₀.₆Sn₀.₄O₂ on GaN", "family": "amorphous insulators on GaN and silicon carbide", "design": {"channel": "GaN", "host": "Hf", "guest": "Sn", "share": 0.4, "nitrogen": 0}, "what": "one periodic stack of amorphous Hf₀.₆Sn₀.₄O₂ and GaN(0001), with two interfaces", "formula": "Ga120Hf21Sn14H18N120O79", "method": "Quenched from the melt with the learned potential PET-MAD, and partly relaxed in r²SCAN with the channel's inner planes held. The barriers use this stack's line-up, HSE06 edges for the channel, and dielectric-dependent PBE0 edges for the vibrating glass. The channel is two mirrored halves, whose backs are capped with hydrogen and face each other across a gap.", "check_against_measurements": {"summary": "Barriers for holes were compared with 18 photoemission values from three groups, mostly of simple oxides on GaN. A change of insulator within one group's values was 0.63 eV off, against 1.03 eV for predicting no change, but among the metal oxides alone it was hardly better than predicting no change. Barriers for electrons failed the same check (1.6 eV off, no better than no change), and oxynitrides, the interface's own dipole and the other properties are unchecked.", "properties": {"barrier for holes": {"bar": "missed, with an error in a change of 0.63 eV, where 0.5 was allowed and predicting no change gives 1.03", "least_change_taken_as_resolved": "0.65 eV"}}, "failed": {"barrier for electrons": "an error in a change of 1.63 eV, against a bar of 0.50 and 1.60 for predicting no change"}}, "known_limit": "Against 12 measured cases on GaN and SiC, ten of this method's conduction edges were within about 0.8 eV, as often high as low. MgO's was about 3 eV too low, and that of an oxide of Al and Ti 1.5 eV too high. So a change in the barrier for electrons between insulators was no better than predicting none.", "caveats": ["By our own rule, a cell is partly crystallised if its cations' strongest Bragg peak is over half a perfect crystal's. Glassy ones have 0.15 to 0.4 of it, and some lie between.", "The hybrid's gaps of these glasses can miss those of real films by about 2 eV either way. Silica's is 9.9 eV against a measured 8.9 (Afanas'ev and Stesmans, 2000), and MgO's barriers on GaN are 2.3 eV for holes and 0.1 for electrons, against a measured 1.2 and 2.8 (Supardan and colleagues, 2019)."], "against_photoemission": "This very pair wasn't compared. In the check's HfO₂ on GaN, the barrier for holes is 0.31 eV above the median of 2 series of measurements (whose values span 1.3 eV). This design may miss by another amount.", "quench_ps": 14.1, "partly_crystallised": false, "strongest_bragg_peak_of_the_cations": 0.415, "barriers_ev": {"electrons": 0.01, "holes": 1.437}, "r2scan_gap_at_one_k_point_ev": 2.108, "largest_force_left_ev_angstrom": 0.073, "structure_from_learned_potential": {"lattice_angstrom": [[9.567, 5.524, 0.0], [-9.567, 5.524, 0.0], [0.0, 0.0, 44.155]], "sites_fractional": [["Ga", 0.9998, 0.5019, 0.6371], ["Ga", 0.1659, 0.8301, 0.6371], ["Ga", 0.9991, 0.0007, 0.6344], ["Ga", 0.1712, 0.3348, 0.6323], ["Ga", 0.3286, 0.6644, 0.6363], ["Ga", 0.3292, 0.1651, 0.6353], ["Ga", 0.499, 0.4985, 0.6346], ["Ga", 0.664, 0.8252, 0.6344], ["Ga", 0.4987, 0.0003, 0.6364], ["Ga", 0.6676, 0.335, 0.6365], ["Ga", 0.8333, 0.6645, 0.6362], ["Ga", 0.8299, 0.1646, 0.6356], ["N", 0.1658, 0.6668, 0.6206], ["N", 0.332, 0.9977, 0.6215], ["N", 0.1644, 0.1638, 0.6191], ["N", 0.3365, 0.5052, 0.6195], ["N", 0.4984, 0.8327, 0.6225], ["N", 0.4979, 0.3306, 0.6215], ["N", 0.6669, 0.6626, 0.6197], ["N", 0.8294, 0.9979, 0.6209], ["N", 0.6649, 0.1657, 0.6213], ["N", 0.8336, 0.4986, 0.6209], ["N", 0.0014, 0.8339, 0.622], ["N", 0.9985, 0.3316, 0.6224], ["Ga", 0.1666, 0.6668, 0.577], ["Ga", 0.3328, 0.9992, 0.5773], ["Ga", 0.1666, 0.1659, 0.5759], ["Ga", 0.3346, 0.5017, 0.5761], ["Ga", 0.4993, 0.8331, 0.5775], ["Ga", 0.4999, 0.3329, 0.5771], ["Ga", 0.6671, 0.666, 0.5764], ["Ga", 0.8329, 0.9999, 0.5767], ["Ga", 0.6661, 0.1666, 0.5771], ["Ga", 0.8336, 0.4999, 0.5772], ["Ga", 0.0006, 0.8331, 0.5774], ["Ga", 0.9994, 0.3335, 0.5772], ["N", 0.0, 0.5, 0.5621], ["N", 0.1667, 0.8333, 0.5621], ["N", 0.0, 0.0, 0.5621], ["N", 0.1667, 0.3333, 0.5621], ["N", 0.3333, 0.6667, 0.5621], ["N", 0.3333, 0.1667, 0.5621], ["N", 0.5, 0.5, 0.5621], ["N", 0.6667, 0.8333, 0.5621], ["N", 0.5, 0.0, 0.5621], ["N", 0.6667, 0.3333, 0.5621], ["N", 0.8333, 0.6667, 0.5621], ["N", 0.8333, 0.1667, 0.5621], ["Ga", 0.0, 0.5, 0.5178], ["Ga", 0.1667, 0.8333, 0.5178], ["Ga", 0.0, 0.0, 0.5178], ["Ga", 0.1667, 0.3333, 0.5178], ["Ga", 0.3333, 0.6667, 0.5178], ["Ga", 0.3333, 0.1667, 0.5178], ["Ga", 0.5, 0.5, 0.5178], ["Ga", 0.6667, 0.8333, 0.5178], ["Ga", 0.5, 0.0, 0.5178], ["Ga", 0.6667, 0.3333, 0.5178], ["Ga", 0.8333, 0.6667, 0.5178], ["Ga", 0.8333, 0.1667, 0.5178], ["N", 0.1667, 0.6667, 0.5033], ["N", 0.3333, 1.0, 0.5033], ["N", 0.1667, 0.1667, 0.5033], ["N", 0.3333, 0.5, 0.5033], ["N", 0.5, 0.8333, 0.5033], ["N", 0.5, 0.3333, 0.5033], ["N", 0.6667, 0.6667, 0.5033], ["N", 0.8333, 1.0, 0.5033], ["N", 0.6667, 0.1667, 0.5033], ["N", 0.8333, 0.5, 0.5033], ["N", 0.0, 0.8333, 0.5033], ["N", 1.0, 0.3333, 0.5033], ["Ga", 0.1667, 0.6667, 0.459], ["Ga", 0.3333, 1.0, 0.459], ["Ga", 0.1667, 0.1667, 0.459], ["Ga", 0.3333, 0.5, 0.459], ["Ga", 0.5, 0.8333, 0.459], ["Ga", 0.5, 0.3333, 0.459], ["Ga", 0.6667, 0.6667, 0.459], ["Ga", 0.8333, 1.0, 0.459], ["Ga", 0.6667, 0.1667, 0.459], ["Ga", 0.8333, 0.5, 0.459], ["Ga", 0.0, 0.8333, 0.459], ["Ga", 1.0, 0.3333, 0.459], ["N", 0.0, 0.5, 0.4445], ["N", 0.1667, 0.8333, 0.4445], ["N", 0.0, 0.0, 0.4445], ["N", 0.1667, 0.3333, 0.4445], ["N", 0.3333, 0.6667, 0.4445], ["N", 0.3333, 0.1667, 0.4445], ["N", 0.5, 0.5, 0.4445], ["N", 0.6667, 0.8333, 0.4445], ["N", 0.5, 0.0, 0.4445], ["N", 0.6667, 0.3333, 0.4445], ["N", 0.8333, 0.6667, 0.4445], ["N", 0.8333, 0.1667, 0.4445], ["Ga", 0.0, 0.5, 0.4002], ["Ga", 0.1667, 0.8333, 0.4002], ["Ga", 0.0, 0.0, 0.4002], ["Ga", 0.1667, 0.3333, 0.4002], ["Ga", 0.3333, 0.6667, 0.4002], ["Ga", 0.3333, 0.1667, 0.4002], ["Ga", 0.5, 0.5, 0.4002], ["Ga", 0.6667, 0.8333, 0.4002], ["Ga", 0.5, 0.0, 0.4002], ["Ga", 0.6667, 0.3333, 0.4002], ["Ga", 0.8333, 0.6667, 0.4002], ["Ga", 0.8333, 0.1667, 0.4002], ["N", 0.1667, 0.6667, 0.3857], ["N", 0.3333, 1.0, 0.3857], ["N", 0.1667, 0.1667, 0.3857], ["N", 0.3333, 0.5, 0.3857], ["N", 0.5, 0.8333, 0.3857], ["N", 0.5, 0.3333, 0.3857], ["N", 0.6667, 0.6667, 0.3857], ["N", 0.8333, 1.0, 0.3857], ["N", 0.6667, 0.1667, 0.3857], ["N", 0.8333, 0.5, 0.3857], ["N", 0.0, 0.8333, 0.3857], ["N", 1.0, 0.3333, 0.3857], ["H", 0.3333, 1.0, 0.3626], ["H", 0.1667, 0.1667, 0.3626], ["H", 0.3333, 0.5, 0.3626], ["H", 0.5, 0.8333, 0.3626], ["H", 0.6667, 0.6667, 0.3626], ["H", 0.6667, 0.1667, 0.3626], ["H", 0.8333, 0.5, 0.3626], ["H", 0.0, 0.8333, 0.3626], ["H", 1.0, 0.3333, 0.3626], ["Ga", 0.003, 0.4969, 0.0015], ["Ga", 0.1715, 0.8317, 0.0026], ["Ga", 0.0028, 0.0029, 0.0013], ["Ga", 0.1665, 0.3317, 0.9994], ["Ga", 0.3401, 0.6692, 0.9982], ["Ga", 0.3343, 0.1645, 0.9991], ["Ga", 0.4962, 0.4972, 0.0011], ["Ga", 0.6703, 0.8403, 0.9989], ["Ga", 0.5001, 0.9997, 0.9991], ["Ga", 0.6682, 0.3374, 0.9997], ["Ga", 0.8359, 0.6679, 0.0023], ["Ga", 0.8316, 0.1668, 0.0012], ["N", 0.1713, 0.6633, 0.0151], ["N", 0.3362, 0.0012, 0.0148], ["N", 0.1715, 0.1692, 0.0147], ["N", 0.3318, 0.4998, 0.0143], ["N", 0.5028, 0.8367, 0.0144], ["N", 0.5, 0.3317, 0.0147], ["N", 0.6658, 0.6689, 0.0134], ["N", 0.8343, 0.0017, 0.0157], ["N", 0.6644, 0.1682, 0.0142], ["N", 0.8361, 0.4993, 0.0153], ["N", 0.0036, 0.8352, 0.015], ["N", 0.0009, 0.3303, 0.0149], ["Ga", 0.168, 0.6659, 0.0589], ["Ga", 0.3346, 0.001, 0.0588], ["Ga", 0.168, 0.1676, 0.0586], ["Ga", 0.3327, 0.5002, 0.0584], ["Ga", 0.5003, 0.8339, 0.0583], ["Ga", 0.4999, 0.3326, 0.0587], ["Ga", 0.6661, 0.6675, 0.0584], ["Ga", 0.833, 1.0, 0.0591], ["Ga", 0.6659, 0.1667, 0.0585], ["Ga", 0.8334, 0.4991, 0.0591], ["Ga", 0.0007, 0.834, 0.0592], ["Ga", 0.0004, 0.3327, 0.0589], ["N", 0.0, 0.5, 0.0733], ["N", 0.1667, 0.8333, 0.0733], ["N", 0.0, 0.0, 0.0733], ["N", 0.1667, 0.3333, 0.0733], ["N", 0.3333, 0.6667, 0.0733], ["N", 0.3333, 0.1667, 0.0733], ["N", 0.5, 0.5, 0.0733], ["N", 0.6667, 0.8333, 0.0733], ["N", 0.5, 0.0, 0.0733], ["N", 0.6667, 0.3333, 0.0733], ["N", 0.8333, 0.6667, 0.0733], ["N", 0.8333, 0.1667, 0.0733], ["Ga", 0.0, 0.5, 0.1176], ["Ga", 0.1667, 0.8333, 0.1176], ["Ga", 0.0, 0.0, 0.1176], ["Ga", 0.1667, 0.3333, 0.1176], ["Ga", 0.3333, 0.6667, 0.1176], ["Ga", 0.3333, 0.1667, 0.1176], ["Ga", 0.5, 0.5, 0.1176], ["Ga", 0.6667, 0.8333, 0.1176], ["Ga", 0.5, 0.0, 0.1176], ["Ga", 0.6667, 0.3333, 0.1176], ["Ga", 0.8333, 0.6667, 0.1176], ["Ga", 0.8333, 0.1667, 0.1176], ["N", 0.1667, 0.6667, 0.1321], ["N", 0.3333, 1.0, 0.1321], ["N", 0.1667, 0.1667, 0.1321], ["N", 0.3333, 0.5, 0.1321], ["N", 0.5, 0.8333, 0.1321], ["N", 0.5, 0.3333, 0.1321], ["N", 0.6667, 0.6667, 0.1321], ["N", 0.8333, 1.0, 0.1321], ["N", 0.6667, 0.1667, 0.1321], ["N", 0.8333, 0.5, 0.1321], ["N", 0.0, 0.8333, 0.1321], ["N", 1.0, 0.3333, 0.1321], ["Ga", 0.1667, 0.6667, 0.1765], ["Ga", 0.3333, 1.0, 0.1765], ["Ga", 0.1667, 0.1667, 0.1765], ["Ga", 0.3333, 0.5, 0.1765], ["Ga", 0.5, 0.8333, 0.1765], ["Ga", 0.5, 0.3333, 0.1765], ["Ga", 0.6667, 0.6667, 0.1765], ["Ga", 0.8333, 1.0, 0.1765], ["Ga", 0.6667, 0.1667, 0.1765], ["Ga", 0.8333, 0.5, 0.1765], ["Ga", 0.0, 0.8333, 0.1765], ["Ga", 1.0, 0.3333, 0.1765], ["N", 0.0, 0.5, 0.191], ["N", 0.1667, 0.8333, 0.191], ["N", 0.0, 0.0, 0.191], ["N", 0.1667, 0.3333, 0.191], ["N", 0.3333, 0.6667, 0.191], ["N", 0.3333, 0.1667, 0.191], ["N", 0.5, 0.5, 0.191], ["N", 0.6667, 0.8333, 0.191], ["N", 0.5, 0.0, 0.191], ["N", 0.6667, 0.3333, 0.191], ["N", 0.8333, 0.6667, 0.191], ["N", 0.8333, 0.1667, 0.191], ["Ga", 0.0, 0.5, 0.2353], ["Ga", 0.1667, 0.8333, 0.2353], ["Ga", 0.0, 0.0, 0.2353], ["Ga", 0.1667, 0.3333, 0.2353], ["Ga", 0.3333, 0.6667, 0.2353], ["Ga", 0.3333, 0.1667, 0.2353], ["Ga", 0.5, 0.5, 0.2353], ["Ga", 0.6667, 0.8333, 0.2353], ["Ga", 0.5, 0.0, 0.2353], ["Ga", 0.6667, 0.3333, 0.2353], ["Ga", 0.8333, 0.6667, 0.2353], ["Ga", 0.8333, 0.1667, 0.2353], ["N", 0.1667, 0.6667, 0.2498], ["N", 0.3333, 1.0, 0.2498], ["N", 0.1667, 0.1667, 0.2498], ["N", 0.3333, 0.5, 0.2498], ["N", 0.5, 0.8333, 0.2498], ["N", 0.5, 0.3333, 0.2498], ["N", 0.6667, 0.6667, 0.2498], ["N", 0.8333, 1.0, 0.2498], ["N", 0.6667, 0.1667, 0.2498], ["N", 0.8333, 0.5, 0.2498], ["N", 0.0, 0.8333, 0.2498], ["N", 1.0, 0.3333, 0.2498], ["H", 0.3333, 1.0, 0.2729], ["H", 0.1667, 0.1667, 0.2729], ["H", 0.3333, 0.5, 0.2729], ["H", 0.5, 0.8333, 0.2729], ["H", 0.6667, 0.6667, 0.2729], ["H", 0.6667, 0.1667, 0.2729], ["H", 0.8333, 0.5, 0.2729], ["H", 0.0, 0.8333, 0.2729], ["H", 1.0, 0.3333, 0.2729], ["O", 0.496, 0.0061, 0.956], ["O", 0.3765, 0.2147, 0.8406], ["Sn", 0.0956, 0.422, 0.9258], ["Hf", 0.0073, 0.8847, 0.7479], ["O", 0.7669, 0.6735, 0.8501], ["O", 0.1724, 0.0284, 0.7262], ["Sn", 0.9683, 0.2884, 0.7431], ["O", 0.2722, 0.5948, 0.7347], ["Hf", 0.6564, 0.5294, 0.9329], ["Hf", 0.1408, 0.6477, 0.7087], ["Hf", 0.8668, 0.0426, 0.9342], ["O", 0.0917, 0.586, 0.9059], ["Sn", 0.3391, 0.5019, 0.7006], ["O", 0.5155, 0.6091, 0.73], ["O", 0.5148, 0.7404, 0.8793], ["O", 0.3945, 0.6867, 0.9583], ["O", 0.2843, 0.4585, 0.9081], ["O", 0.4706, 0.395, 0.7843], ["O", 0.851, 0.6617, 0.7933], ["O", 0.3577, 0.8273, 0.9083], ["O", 0.7424, 0.2978, 0.8933], ["Hf", 0.3257, 0.308, 0.9301], ["O", 0.0347, 0.5887, 0.801], ["O", 0.9915, 0.4797, 0.7368], ["Hf", 0.5205, 0.8049, 0.9268], ["Hf", 0.3622, 0.5375, 0.8668], ["Hf", 0.3989, 0.6057, 0.768], ["O", 0.9929, 0.027, 0.9613], ["O", 0.3386, 0.3322, 0.7259], ["O", 0.9471, 0.2174, 0.8371], ["O", 0.7584, 0.2207, 0.7417], ["O", 0.6995, 0.5041, 0.7346], ["O", 0.1725, 0.3352, 0.957], ["Hf", 0.04, 0.7771, 0.8161], ["Sn", 0.8054, 0.1693, 0.8697], ["Hf", 0.8048, 0.977, 0.7003], ["O", 0.5111, 0.5155, 0.6766], ["O", 0.4949, 0.0181, 0.6795], ["O", 0.0341, 0.716, 0.8607], ["Sn", 0.6983, 0.8677, 0.767], ["O", 0.6802, 0.8089, 0.6758], ["Hf", 0.0743, 0.4272, 0.8216], ["O", 0.7819, 0.9732, 0.8522], ["O", 0.9578, 0.2329, 0.907], ["O", 0.965, 0.0987, 0.7322], ["O", 0.255, 0.8413, 0.8235], ["O", 0.8065, 0.814, 0.7286], ["O", 0.1463, 0.8996, 0.781], ["Sn", 0.2424, 0.7743, 0.8682], ["O", 0.8941, 0.9119, 0.7817], ["O", 0.6865, 0.0247, 0.908], ["O", 0.3095, 0.6441, 0.6781], ["Sn", 0.3356, 0.8937, 0.7797], ["O", 0.1858, 0.8231, 0.6794], ["O", 0.3222, 0.147, 0.9567], ["O", 0.8335, 0.5734, 0.9091], ["O", 0.2399, 0.3373, 0.67], ["O", 0.7138, 0.3851, 0.7872], ["Sn", 0.6846, 0.6394, 0.7021], ["O", 0.1891, 0.8153, 0.9618], ["Hf", 0.0931, 0.9767, 0.8822], ["O", 0.2769, 0.9699, 0.8781], ["O", 0.688, 0.8887, 0.9578], ["O", 0.2043, 0.364, 0.8476], ["O", 0.4888, 0.1683, 0.7267], ["Sn", 0.8859, 0.5337, 0.7643], ["Hf", 0.0128, 0.6698, 0.937], ["O", 0.4858, 0.1367, 0.9083], ["O", 0.2512, 0.461, 0.7938], ["O", 0.6597, 0.9469, 0.7309], ["O", 0.0182, 0.5007, 0.9594], ["Sn", 0.5094, 0.3459, 0.7429], ["Sn", 0.3041, 0.3159, 0.8151], ["O", 0.9922, 0.0353, 0.6757], ["O", 0.2971, 0.8565, 0.7347], ["O", 0.7541, 0.0357, 0.7935], ["O", 0.126, 0.1709, 0.798], ["Hf", 0.6611, 0.1859, 0.9331], ["O", 0.2022, 0.1554, 0.9022], ["O", 0.6066, 0.683, 0.7881], ["O", 0.648, 0.1603, 0.8411], ["O", 0.6683, 0.3461, 0.957], ["O", 0.8404, 0.6492, 0.9612], ["O", 0.84, 0.6675, 0.677], ["O", 0.506, 0.3861, 0.9037], ["O", 0.4985, 0.0808, 0.785], ["Hf", 0.3129, 0.9737, 0.9284], ["O", 0.6737, 0.336, 0.6777], ["O", 0.0228, 0.5252, 0.6773], ["O", 0.2435, 0.6103, 0.8505], ["O", 0.898, 0.9289, 0.9002], ["O", 0.121, 0.3439, 0.7143], ["Hf", 0.6952, 0.1855, 0.7936], ["O", 0.9475, 0.4246, 0.8544], ["Sn", 0.321, 0.9983, 0.7028], ["Hf", 0.5263, 0.2302, 0.8658], ["Hf", 0.8525, 0.5203, 0.8679], ["O", 0.7954, 0.1385, 0.679], ["O", 0.0218, 0.942, 0.8388], ["Hf", 0.6518, 0.5405, 0.8116], ["O", 0.8169, 0.1771, 0.9595], ["O", 0.4847, 0.4623, 0.9598], ["O", 0.6463, 0.6947, 0.9174], ["O", 0.0947, 0.858, 0.9168], ["O", 0.9999, 0.7078, 0.7364], ["O", 0.6671, 0.4154, 0.8465], ["O", 0.2928, 0.1306, 0.6762], ["Hf", 0.9402, 0.0512, 0.816], ["Hf", 0.1532, 0.18, 0.7024], ["O", 0.4443, 0.7922, 0.7815], ["Sn", 0.6577, 0.1828, 0.7018], ["Sn", 0.723, 0.7965, 0.8751], ["O", 0.9369, 0.3131, 0.7865], ["O", 0.4775, 0.5071, 0.8362]]}, "structure_after_r2scan": {"lattice_angstrom": [[9.567, 5.524, 0.0], [-9.567, 5.524, 0.0], [0.0, 0.0, 44.155]], "sites_fractional": [["Ga", 0.0015, 0.503, 0.6366], ["Ga", 0.1676, 0.8311, 0.6367], ["Ga", 0.0014, 0.0024, 0.6346], ["Ga", 0.1734, 0.3357, 0.6325], ["Ga", 0.3301, 0.6648, 0.6361], ["Ga", 0.3312, 0.1661, 0.6349], ["Ga", 0.5003, 0.4998, 0.634], ["Ga", 0.6663, 0.8267, 0.634], ["Ga", 0.5004, 0.0015, 0.6355], ["Ga", 0.6695, 0.3367, 0.6356], ["Ga", 0.8349, 0.6659, 0.6357], ["Ga", 0.8317, 0.1661, 0.6347], ["N", 0.1677, 0.6679, 0.6204], ["N", 0.3336, 0.9986, 0.6212], ["N", 0.1664, 0.1652, 0.6191], ["N", 0.3374, 0.5055, 0.6193], ["N", 0.5001, 0.8335, 0.6224], ["N", 0.4995, 0.3319, 0.6212], ["N", 0.6684, 0.6639, 0.6195], ["N", 0.832, 0.9993, 0.6207], ["N", 0.6665, 0.167, 0.6208], ["N", 0.8358, 0.5004, 0.6205], ["N", 0.0033, 0.8355, 0.6219], ["N", 0.0011, 0.333, 0.6222], ["Ga", 0.1668, 0.667, 0.5769], ["Ga", 0.3329, 0.9993, 0.577], ["Ga", 0.1667, 0.1661, 0.5759], ["Ga", 0.3345, 0.5017, 0.576], ["Ga", 0.4995, 0.8331, 0.5773], ["Ga", 0.5, 0.3331, 0.5769], ["Ga", 0.6673, 0.6661, 0.5762], ["Ga", 0.8333, 0.0001, 0.5766], ["Ga", 0.6663, 0.1668, 0.5767], ["Ga", 0.8339, 0.5003, 0.5769], ["Ga", 0.0008, 0.8334, 0.5773], ["Ga", 1.0, 0.3338, 0.5771], ["N", 0.0, 0.5, 0.5621], ["N", 0.1667, 0.8333, 0.5621], ["N", 0.0, 0.0, 0.5621], ["N", 0.1667, 0.3333, 0.5621], ["N", 0.3333, 0.6667, 0.5621], ["N", 0.3333, 0.1667, 0.5621], ["N", 0.5, 0.5, 0.5621], ["N", 0.6667, 0.8333, 0.5621], ["N", 0.5, 0.0, 0.5621], ["N", 0.6667, 0.3333, 0.5621], ["N", 0.8333, 0.6667, 0.5621], ["N", 0.8333, 0.1667, 0.5621], ["Ga", 0.0, 0.5, 0.5178], ["Ga", 0.1667, 0.8333, 0.5178], ["Ga", 0.0, 0.0, 0.5178], ["Ga", 0.1667, 0.3333, 0.5178], ["Ga", 0.3333, 0.6667, 0.5178], ["Ga", 0.3333, 0.1667, 0.5178], ["Ga", 0.5, 0.5, 0.5178], ["Ga", 0.6667, 0.8333, 0.5178], ["Ga", 0.5, 0.0, 0.5178], ["Ga", 0.6667, 0.3333, 0.5178], ["Ga", 0.8333, 0.6667, 0.5178], ["Ga", 0.8333, 0.1667, 0.5178], ["N", 0.1667, 0.6667, 0.5033], ["N", 0.3333, 1.0, 0.5033], ["N", 0.1667, 0.1667, 0.5033], ["N", 0.3333, 0.5, 0.5033], ["N", 0.5, 0.8333, 0.5033], ["N", 0.5, 0.3333, 0.5033], ["N", 0.6667, 0.6667, 0.5033], ["N", 0.8333, 1.0, 0.5033], ["N", 0.6667, 0.1667, 0.5033], ["N", 0.8333, 0.5, 0.5033], ["N", 0.0, 0.8333, 0.5033], ["N", 1.0, 0.3333, 0.5033], ["Ga", 0.1667, 0.6667, 0.459], ["Ga", 0.3333, 1.0, 0.459], ["Ga", 0.1667, 0.1667, 0.459], ["Ga", 0.3333, 0.5, 0.459], ["Ga", 0.5, 0.8333, 0.459], ["Ga", 0.5, 0.3333, 0.459], ["Ga", 0.6667, 0.6667, 0.459], ["Ga", 0.8333, 1.0, 0.459], ["Ga", 0.6667, 0.1667, 0.459], ["Ga", 0.8333, 0.5, 0.459], ["Ga", 0.0, 0.8333, 0.459], ["Ga", 1.0, 0.3333, 0.459], ["N", 0.0, 0.5, 0.4445], ["N", 0.1667, 0.8333, 0.4445], ["N", 0.0, 0.0, 0.4445], ["N", 0.1667, 0.3333, 0.4445], ["N", 0.3333, 0.6667, 0.4445], ["N", 0.3333, 0.1667, 0.4445], ["N", 0.5, 0.5, 0.4445], ["N", 0.6667, 0.8333, 0.4445], ["N", 0.5, 0.0, 0.4445], ["N", 0.6667, 0.3333, 0.4445], ["N", 0.8333, 0.6667, 0.4445], ["N", 0.8333, 0.1667, 0.4445], ["Ga", 0.0, 0.5, 0.4002], ["Ga", 0.1667, 0.8333, 0.4002], ["Ga", 0.0, 0.0, 0.4002], ["Ga", 0.1667, 0.3333, 0.4002], ["Ga", 0.3333, 0.6667, 0.4002], ["Ga", 0.3333, 0.1667, 0.4002], ["Ga", 0.5, 0.5, 0.4002], ["Ga", 0.6667, 0.8333, 0.4002], ["Ga", 0.5, 0.0, 0.4002], ["Ga", 0.6667, 0.3333, 0.4002], ["Ga", 0.8333, 0.6667, 0.4002], ["Ga", 0.8333, 0.1667, 0.4002], ["N", 0.1667, 0.6667, 0.3857], ["N", 0.3333, 1.0, 0.3857], ["N", 0.1667, 0.1667, 0.3857], ["N", 0.3333, 0.5, 0.3857], ["N", 0.5, 0.8333, 0.3857], ["N", 0.5, 0.3333, 0.3857], ["N", 0.6667, 0.6667, 0.3857], ["N", 0.8333, 1.0, 0.3857], ["N", 0.6667, 0.1667, 0.3857], ["N", 0.8333, 0.5, 0.3857], ["N", 0.0, 0.8333, 0.3857], ["N", 1.0, 0.3333, 0.3857], ["H", 0.3333, 1.0, 0.3626], ["H", 0.1667, 0.1667, 0.3626], ["H", 0.3333, 0.5, 0.3626], ["H", 0.5, 0.8333, 0.3626], ["H", 0.6667, 0.6667, 0.3626], ["H", 0.6667, 0.1667, 0.3626], ["H", 0.8333, 0.5, 0.3626], ["H", 0.0, 0.8333, 0.3626], ["H", 1.0, 0.3333, 0.3626], ["Ga", 0.002, 0.4979, 0.0023], ["Ga", 0.1686, 0.8318, 0.0024], ["Ga", 1.0, 0.0019, 0.001], ["Ga", 0.1638, 0.331, 1.0], ["Ga", 0.3363, 0.6681, 0.9987], ["Ga", 0.3327, 0.1647, 0.9992], ["Ga", 0.4937, 0.4964, 0.0011], ["Ga", 0.6673, 0.8394, 0.9998], ["Ga", 0.4965, 0.9977, 0.9988], ["Ga", 0.6661, 0.3366, 0.999], ["Ga", 0.8319, 0.6668, 0.0028], ["Ga", 0.8293, 0.1672, 0.0012], ["N", 0.1696, 0.6649, 0.0154], ["N", 0.3341, 0.0009, 0.0146], ["N", 0.1691, 0.1681, 0.0145], ["N", 0.3294, 0.4989, 0.0144], ["N", 0.4999, 0.8358, 0.0146], ["N", 0.4988, 0.3317, 0.0145], ["N", 0.6626, 0.6677, 0.0137], ["N", 0.8327, 0.0024, 0.0156], ["N", 0.6615, 0.1669, 0.0138], ["N", 0.8336, 0.4985, 0.0152], ["N", 0.0005, 0.8343, 0.015], ["N", 0.9987, 0.3302, 0.0151], ["Ga", 0.1679, 0.6664, 0.0591], ["Ga", 0.3344, 0.0009, 0.0588], ["Ga", 0.1675, 0.1673, 0.0586], ["Ga", 0.3324, 0.5001, 0.0586], ["Ga", 0.4999, 0.8339, 0.0585], ["Ga", 0.4999, 0.3326, 0.0586], ["Ga", 0.6655, 0.6672, 0.0586], ["Ga", 0.833, 0.0002, 0.0591], ["Ga", 0.6653, 0.1665, 0.0583], ["Ga", 0.8329, 0.4989, 0.0592], ["Ga", 0.0004, 0.834, 0.0592], ["Ga", 0.0001, 0.3325, 0.0592], ["N", 0.0, 0.5, 0.0733], ["N", 0.1667, 0.8333, 0.0733], ["N", 0.0, 0.0, 0.0733], ["N", 0.1667, 0.3333, 0.0733], ["N", 0.3333, 0.6667, 0.0733], ["N", 0.3333, 0.1667, 0.0733], ["N", 0.5, 0.5, 0.0733], ["N", 0.6667, 0.8333, 0.0733], ["N", 0.5, 0.0, 0.0733], ["N", 0.6667, 0.3333, 0.0733], ["N", 0.8333, 0.6667, 0.0733], ["N", 0.8333, 0.1667, 0.0733], ["Ga", 0.0, 0.5, 0.1176], ["Ga", 0.1667, 0.8333, 0.1176], ["Ga", 0.0, 0.0, 0.1176], ["Ga", 0.1667, 0.3333, 0.1176], ["Ga", 0.3333, 0.6667, 0.1176], ["Ga", 0.3333, 0.1667, 0.1176], ["Ga", 0.5, 0.5, 0.1176], ["Ga", 0.6667, 0.8333, 0.1176], ["Ga", 0.5, 0.0, 0.1176], ["Ga", 0.6667, 0.3333, 0.1176], ["Ga", 0.8333, 0.6667, 0.1176], ["Ga", 0.8333, 0.1667, 0.1176], ["N", 0.1667, 0.6667, 0.1321], ["N", 0.3333, 1.0, 0.1321], ["N", 0.1667, 0.1667, 0.1321], ["N", 0.3333, 0.5, 0.1321], ["N", 0.5, 0.8333, 0.1321], ["N", 0.5, 0.3333, 0.1321], ["N", 0.6667, 0.6667, 0.1321], ["N", 0.8333, 1.0, 0.1321], ["N", 0.6667, 0.1667, 0.1321], ["N", 0.8333, 0.5, 0.1321], ["N", 0.0, 0.8333, 0.1321], ["N", 1.0, 0.3333, 0.1321], ["Ga", 0.1667, 0.6667, 0.1765], ["Ga", 0.3333, 1.0, 0.1765], ["Ga", 0.1667, 0.1667, 0.1765], ["Ga", 0.3333, 0.5, 0.1765], ["Ga", 0.5, 0.8333, 0.1765], ["Ga", 0.5, 0.3333, 0.1765], ["Ga", 0.6667, 0.6667, 0.1765], ["Ga", 0.8333, 1.0, 0.1765], ["Ga", 0.6667, 0.1667, 0.1765], ["Ga", 0.8333, 0.5, 0.1765], ["Ga", 0.0, 0.8333, 0.1765], ["Ga", 1.0, 0.3333, 0.1765], ["N", 0.0, 0.5, 0.191], ["N", 0.1667, 0.8333, 0.191], ["N", 0.0, 0.0, 0.191], ["N", 0.1667, 0.3333, 0.191], ["N", 0.3333, 0.6667, 0.191], ["N", 0.3333, 0.1667, 0.191], ["N", 0.5, 0.5, 0.191], ["N", 0.6667, 0.8333, 0.191], ["N", 0.5, 0.0, 0.191], ["N", 0.6667, 0.3333, 0.191], ["N", 0.8333, 0.6667, 0.191], ["N", 0.8333, 0.1667, 0.191], ["Ga", 0.0, 0.5, 0.2353], ["Ga", 0.1667, 0.8333, 0.2353], ["Ga", 0.0, 0.0, 0.2353], ["Ga", 0.1667, 0.3333, 0.2353], ["Ga", 0.3333, 0.6667, 0.2353], ["Ga", 0.3333, 0.1667, 0.2353], ["Ga", 0.5, 0.5, 0.2353], ["Ga", 0.6667, 0.8333, 0.2353], ["Ga", 0.5, 0.0, 0.2353], ["Ga", 0.6667, 0.3333, 0.2353], ["Ga", 0.8333, 0.6667, 0.2353], ["Ga", 0.8333, 0.1667, 0.2353], ["N", 0.1667, 0.6667, 0.2498], ["N", 0.3333, 1.0, 0.2498], ["N", 0.1667, 0.1667, 0.2498], ["N", 0.3333, 0.5, 0.2498], ["N", 0.5, 0.8333, 0.2498], ["N", 0.5, 0.3333, 0.2498], ["N", 0.6667, 0.6667, 0.2498], ["N", 0.8333, 1.0, 0.2498], ["N", 0.6667, 0.1667, 0.2498], ["N", 0.8333, 0.5, 0.2498], ["N", 0.0, 0.8333, 0.2498], ["N", 1.0, 0.3333, 0.2498], ["H", 0.3333, 1.0, 0.2729], ["H", 0.1667, 0.1667, 0.2729], ["H", 0.3333, 0.5, 0.2729], ["H", 0.5, 0.8333, 0.2729], ["H", 0.6667, 0.6667, 0.2729], ["H", 0.6667, 0.1667, 0.2729], ["H", 0.8333, 0.5, 0.2729], ["H", 0.0, 0.8333, 0.2729], ["H", 1.0, 0.3333, 0.2729], ["O", 0.4866, 0.9983, 0.9552], ["O", 0.3942, 0.2326, 0.8403], ["Sn", 0.0803, 0.4135, 0.9273], ["Hf", 0.0133, 0.8862, 0.7459], ["O", 0.7489, 0.7156, 0.8464], ["O", 0.1812, 0.0309, 0.7258], ["Sn", 0.9722, 0.29, 0.7425], ["O", 0.2733, 0.5938, 0.7343], ["Hf", 0.6475, 0.5386, 0.9315], ["Hf", 0.1433, 0.6477, 0.7081], ["Hf", 0.855, 0.0366, 0.9352], ["O", 0.0436, 0.5557, 0.9055], ["Sn", 0.3452, 0.5043, 0.7008], ["O", 0.5211, 0.6205, 0.7292], ["O", 0.4947, 0.7545, 0.8787], ["O", 0.3781, 0.6839, 0.9584], ["O", 0.2694, 0.4565, 0.9089], ["O", 0.4727, 0.4086, 0.7859], ["O", 0.8419, 0.6475, 0.7943], ["O", 0.3343, 0.8213, 0.9086], ["O", 0.745, 0.3007, 0.8941], ["Hf", 0.3185, 0.308, 0.9305], ["O", 0.0318, 0.5869, 0.8002], ["O", 0.9905, 0.4791, 0.7361], ["Hf", 0.5054, 0.8105, 0.9281], ["Hf", 0.3505, 0.5431, 0.8682], ["Hf", 0.3995, 0.605, 0.7676], ["O", 0.9852, 0.0189, 0.9608], ["O", 0.3535, 0.3365, 0.7266], ["O", 0.9585, 0.2191, 0.8334], ["O", 0.7632, 0.2125, 0.7393], ["O", 0.702, 0.5089, 0.7333], ["O", 0.1624, 0.3285, 0.9573], ["Hf", 0.0326, 0.7769, 0.8149], ["Sn", 0.8223, 0.1905, 0.867], ["Hf", 0.81, 0.9841, 0.6995], ["O", 0.514, 0.5214, 0.6758], ["O", 0.4994, 0.0223, 0.6787], ["O", 0.0319, 0.7115, 0.8589], ["Sn", 0.712, 0.8672, 0.7644], ["O", 0.6887, 0.8153, 0.6753], ["Hf", 0.076, 0.4314, 0.8191], ["O", 0.7817, 0.9946, 0.8525], ["O", 0.9511, 0.2271, 0.9063], ["O", 0.9697, 0.0983, 0.7324], ["O", 0.2521, 0.8478, 0.8224], ["O", 0.8124, 0.8163, 0.7278], ["O", 0.1441, 0.8938, 0.7799], ["Sn", 0.2504, 0.7912, 0.8656], ["O", 0.9026, 0.9041, 0.7817], ["O", 0.6729, 0.0129, 0.91], ["O", 0.311, 0.6425, 0.6778], ["Sn", 0.332, 0.8906, 0.7787], ["O", 0.1899, 0.8248, 0.679], ["O", 0.3206, 0.1499, 0.9566], ["O", 0.8234, 0.5874, 0.9083], ["O", 0.2456, 0.3392, 0.6701], ["O", 0.697, 0.363, 0.7797], ["Sn", 0.6856, 0.6412, 0.7015], ["O", 0.1771, 0.8184, 0.9613], ["Hf", 0.0776, 0.9731, 0.8831], ["O", 0.2636, 0.9722, 0.8778], ["O", 0.6784, 0.8832, 0.9588], ["O", 0.2044, 0.3704, 0.8476], ["O", 0.4945, 0.1718, 0.7261], ["Sn", 0.8786, 0.5306, 0.7627], ["Hf", 0.999, 0.6676, 0.9379], ["O", 0.4823, 0.1342, 0.9066], ["O", 0.2457, 0.4568, 0.7926], ["O", 0.6594, 0.9407, 0.73], ["O", 0.0182, 0.5049, 0.9604], ["Sn", 0.5223, 0.3458, 0.747], ["Sn", 0.3047, 0.3204, 0.8157], ["O", 0.9989, 0.0403, 0.6759], ["O", 0.2993, 0.8566, 0.7337], ["O", 0.7604, 0.032, 0.7915], ["O", 0.1322, 0.1667, 0.7981], ["Hf", 0.6534, 0.1808, 0.9325], ["O", 0.1974, 0.1508, 0.9033], ["O", 0.6069, 0.6906, 0.7871], ["O", 0.6588, 0.1788, 0.8397], ["O", 0.662, 0.3404, 0.9565], ["O", 0.8283, 0.6477, 0.9614], ["O", 0.8416, 0.6705, 0.6764], ["O", 0.4998, 0.3868, 0.9034], ["O", 0.4984, 0.0738, 0.7841], ["Hf", 0.3007, 0.9772, 0.9275], ["O", 0.6807, 0.3417, 0.6767], ["O", 0.0257, 0.5258, 0.6768], ["O", 0.231, 0.6125, 0.8509], ["O", 0.8835, 0.9267, 0.9003], ["O", 0.1269, 0.344, 0.7145], ["Hf", 0.6953, 0.1793, 0.7921], ["O", 0.9443, 0.4049, 0.8543], ["Sn", 0.3274, 0.0006, 0.7022], ["Hf", 0.5408, 0.2535, 0.8665], ["Hf", 0.8751, 0.519, 0.8718], ["O", 0.7974, 0.1406, 0.6778], ["O", 0.0225, 0.9418, 0.8391], ["Hf", 0.6499, 0.5659, 0.816], ["O", 0.8152, 0.179, 0.9592], ["O", 0.4786, 0.4635, 0.9596], ["O", 0.6228, 0.6949, 0.9159], ["O", 0.0807, 0.8509, 0.9159], ["O", 0.9993, 0.7065, 0.7356], ["O", 0.6901, 0.4454, 0.849], ["O", 0.2978, 0.1326, 0.6759], ["Hf", 0.9434, 0.0482, 0.8152], ["Hf", 0.1637, 0.1844, 0.7028], ["O", 0.4227, 0.7775, 0.7835], ["Sn", 0.6611, 0.1879, 0.7007], ["Sn", 0.7024, 0.8177, 0.8758], ["O", 0.9327, 0.3155, 0.7853], ["O", 0.4698, 0.5172, 0.8383]]}, "definitions": "The barrier for holes is the channel's valence edge less the insulator's, and that for electrons is the insulator's conduction edge less the channel's. By our own rule, the glass's valence edge passes over one filled level for every 20 anions, which in oxides usually puts it 0.2 to 0.7 eV under the highest, and with nitrogen can put it further. Its conduction edge passes over up to as many empty levels that are spread over fewer than ten atoms.", "run_times": ["r²SCAN and HSE06 on the channel's crystal (4 atoms): 11 s on 16 vCPUs (Intel Xeon).", "melt, quench and vibrations of the glass with PET-MAD, 6 runs (105 atoms): 2,348 to 2,529 s each on 4 vCPUs (AMD EPYC).", "r²SCAN relaxation of the glass in the DFT code, 6 runs (105 atoms): 312 to 804 s each on 16 vCPUs (AMD EPYC, Intel Xeon).", "levels of the glass in the DFT code, once with HSE06 and twice with dielectric-dependent PBE0, 6 runs (105 atoms): 402 to 939 s each on 16 vCPUs (AMD EPYC, Intel Xeon).", "melt and quench of the insulator on the channel with PET-MAD, 10 runs (282 atoms): 832 to 1,632 s each on 16 vCPUs (AMD EPYC, Intel Xeon).", "r²SCAN relaxation of the stack in the DFT code, 10 runs (372 atoms): 363 to 1,098 s each on 16 vCPUs (AMD EPYC, Intel Xeon)."]}